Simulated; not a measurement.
{"material": "amorphous Ti₀.₇Nb₀.₃O₁.₅₆N₀.₃₉ on GaN", "family": "amorphous insulators on GaN and silicon carbide", "design": {"channel": "GaN", "host": "Ti", "guest": "Nb", "share": 0.3, "nitrogen": 0.2}, "what": "one cell of amorphous Ti₀.₇Nb₀.₃O₁.₅₆N₀.₃₉", "formula": "Nb11Ti26N15O57", "method": "Quenched from the melt with the learned potential PET-MAD, which also gave the vibrations, and relaxed with its cell in r²SCAN (our DFT code). The gap with vibrations is from one snapshot, so its difference from the gap at rest is noisy. A gap is at Γ. It passes over one filled level for every 20 anions, and up to as many empty ones that are spread over fewer than ten atoms. The optical permittivity is from r²SCAN in VASP.", "check_against_measurements": {"summary": "Barriers for holes were compared with 18 photoemission values from three groups, mostly of simple oxides on GaN. A change of insulator within one group's values was 0.63 eV off, against 1.03 eV for predicting no change, but among the metal oxides alone it was hardly better than predicting no change. Barriers for electrons failed the same check (1.6 eV off, no better than no change), and oxynitrides, the interface's own dipole and the other properties are unchecked.", "properties": {"barrier for holes": {"bar": "missed, with an error in a change of 0.63 eV, where 0.5 was allowed and predicting no change gives 1.03", "least_change_taken_as_resolved": "0.65 eV"}}, "failed": {"barrier for electrons": "an error in a change of 1.63 eV, against a bar of 0.50 and 1.60 for predicting no change"}}, "known_limit": "Against 12 measured cases on GaN and SiC, ten of this method's conduction edges were within about 0.8 eV, as often high as low. MgO's was about 3 eV too low, and that of an oxide of Al and Ti 1.5 eV too high. So a change in the barrier for electrons between insulators was no better than predicting none.", "caveats": ["By our own rule, a cell is partly crystallised if its cations' strongest Bragg peak is over half a perfect crystal's. Glassy ones have 0.15 to 0.4 of it, and some lie between.", "The hybrid's gaps of these glasses can miss those of real films by about 2 eV either way. Silica's is 9.9 eV against a measured 8.9 (Afanas'ev and Stesmans, 2000), and MgO's barriers on GaN are 2.3 eV for holes and 0.1 for electrons, against a measured 1.2 and 2.8 (Supardan and colleagues, 2019)."], "quench_ps": 13.8, "partly_crystallised": false, "density_g_cm3": 3.731, "optical_permittivity_zz": 5.53, "gap_ev": {"r2scan": 2.497, "hse06": 3.376, "dielectric_dependent_pbe0": 3.582, "dielectric_dependent_pbe0_with_vibrations": 3.526}, "cations": {"Nb": {"anions_around": 5.636, "median_bond_angstrom": 1.985}, "Ti": {"anions_around": 5.269, "median_bond_angstrom": 1.927}}, "largest_force_left_ev_angstrom": 0.042, "structure_from_learned_potential": {"lattice_angstrom": [[11.486, 0.0, 0.0], [0.0, 11.486, 0.0], [0.0, 0.0, 11.486]], "sites_fractional": [["Ti", 0.0233, 0.176, 0.0647], ["O", 0.5956, 0.8285, 0.5711], ["N", 0.7309, 0.9207, 0.9891], ["Ti", 0.4342, 0.9064, 0.9176], ["Ti", 0.9359, 0.9798, 0.7232], ["Ti", 0.1907, 0.5287, 0.7758], ["O", 0.9547, 0.1542, 0.363], ["Ti", 0.435, 0.5334, 0.2024], ["Ti", 0.8053, 0.6394, 0.5051], ["O", 0.0322, 0.3317, 0.5367], ["Nb", 0.6347, 0.2681, 0.5594], ["N", 0.475, 0.675, 0.2757], ["O", 0.29, 0.3143, 0.0641], ["Nb", 0.1406, 0.9726, 0.9444], ["Ti", 0.5304, 0.2243, 0.8631], ["Nb", 0.7204, 0.934, 0.5276], ["Ti", 0.2525, 0.6711, 0.575], ["O", 0.4592, 0.5563, 0.0475], ["Ti", 0.3437, 0.9286, 0.1651], ["O", 0.8749, 0.8775, 0.1738], ["O", 0.0621, 0.8226, 0.9472], ["O", 0.083, 0.4399, 0.3326], ["O", 0.4358, 0.9295, 0.2956], ["Ti", 0.1737, 0.397, 0.2144], ["O", 0.9616, 0.8252, 0.7082], ["O", 0.147, 0.1504, 0.9423], ["Nb", 0.3938, 0.2213, 0.1624], ["O", 0.1664, 0.6374, 0.4275], ["O", 0.6422, 0.6072, 0.4633], ["N", 0.6619, 0.5212, 0.2316], ["N", 0.5826, 0.0453, 0.4941], ["O", 0.2867, 0.2952, 0.3068], ["O", 0.7942, 0.235, 0.5519], ["O", 0.4206, 0.4645, 0.46], ["Ti", 0.9493, 0.1981, 0.5124], ["O", 0.0915, 0.2504, 0.1725], ["O", 0.2933, 0.0672, 0.5965], ["N", 0.4798, 0.3666, 0.2252], ["O", 0.3019, 0.0782, 0.1672], ["Ti", 0.6457, 0.3655, 0.2425], ["O", 0.14, 0.9671, 0.7715], ["O", 0.6786, 0.792, 0.7711], ["N", 0.6659, 0.5799, 0.913], ["Ti", 0.5243, 0.5422, 0.5495], ["Ti", 0.6973, 0.7602, 0.9274], ["O", 0.8092, 0.9961, 0.3977], ["N", 0.6673, 0.0608, 0.2016], ["O", 0.1557, 0.3835, 0.8456], ["O", 0.7055, 0.3669, 0.0761], ["Nb", 0.2553, 0.9235, 0.6573], ["O", 0.9323, 0.0046, 0.8793], ["O", 0.4424, 0.2293, 0.5286], ["Nb", 0.6977, 0.4852, 0.7694], ["O", 0.1074, 0.4699, 0.0794], ["O", 0.8784, 0.5243, 0.0404], ["Ti", 0.7261, 0.5437, 0.0702], ["N", 0.4914, 0.7528, 0.8861], ["O", 0.4943, 0.9234, 0.0754], ["O", 0.3364, 0.5417, 0.8354], ["O", 0.8207, 0.7954, 0.5198], ["N", 0.6145, 0.4127, 0.6269], ["O", 0.7802, 0.5778, 0.6649], ["Ti", 0.8485, 0.8399, 0.3223], ["N", 0.5697, 0.1719, 0.7036], ["O", 0.498, 0.1889, 0.0444], ["O", 0.6024, 0.3261, 0.4068], ["O", 0.4139, 0.6722, 0.581], ["O", 0.6655, 0.8506, 0.3364], ["Ti", 0.2458, 0.2748, 0.9152], ["Ti", 0.0093, 0.4674, 0.9656], ["Ti", 0.0544, 0.7395, 0.807], ["Ti", 0.8942, 0.8931, 0.0099], ["N", 0.2859, 0.919, 0.9885], ["O", 0.5567, 0.3755, 0.8533], ["Nb", 0.6278, 0.0356, 0.0412], ["Ti", 0.5599, 0.0178, 0.3234], ["O", 0.8632, 0.1595, 0.1024], ["Nb", 0.1583, 0.7909, 0.3703], ["O", 0.3674, 0.223, 0.8364], ["Nb", 0.5271, 0.7674, 0.7065], ["O", 0.0094, 0.8422, 0.3698], ["O", 0.2294, 0.8324, 0.2292], ["O", 0.962, 0.3027, 0.97], ["Nb", 0.6321, 0.6915, 0.272], ["O", 0.5446, 0.5944, 0.7204], ["O", 0.818, 0.6826, 0.3344], ["Ti", 0.7951, 0.2817, 0.9774], ["O", 0.0423, 0.0062, 0.0753], ["N", 0.0488, 0.5821, 0.8443], ["O", 0.8563, 0.753, 0.9377], ["O", 0.1888, 0.5145, 0.6102], ["O", 0.7723, 0.267, 0.2865], ["O", 0.4728, 0.1574, 0.3048], ["O", 0.9412, 0.5588, 0.5], ["Ti", 0.8252, 0.13, 0.2625], ["O", 0.994, 0.085, 0.6155], ["O", 0.7833, 0.9924, 0.6623], ["O", 0.6806, 0.705, 0.1054], ["Ti", 0.0715, 0.4754, 0.485], ["Ti", 0.4236, 0.3169, 0.3899], ["Nb", 0.4683, 0.0818, 0.6128], ["N", 0.4141, 0.9111, 0.7124], ["N", 0.199, 0.7222, 0.72], ["O", 0.2823, 0.5155, 0.2217], ["O", 0.5208, 0.0334, 0.8887], ["O", 0.6913, 0.1693, 0.9364], ["N", 0.2323, 0.838, 0.5118], ["O", 0.7951, 0.3728, 0.8378], ["Ti", 0.4803, 0.5835, 0.8972]]}, "structure_after_r2scan": {"lattice_angstrom": [[11.736, 0.048, 0.022], [0.048, 11.471, 0.165], [0.022, 0.165, 11.204]], "sites_fractional": [["Ti", 0.0249, 0.1788, 0.0642], ["O", 0.5893, 0.8297, 0.5669], ["N", 0.7295, 0.9225, 0.984], ["Ti", 0.4311, 0.8991, 0.9136], ["Ti", 0.936, 0.9803, 0.7202], ["Ti", 0.1927, 0.5326, 0.7785], ["O", 0.9509, 0.1527, 0.3605], ["Ti", 0.443, 0.5302, 0.2109], ["Ti", 0.8104, 0.638, 0.5012], ["O", 0.0303, 0.3338, 0.5392], ["Nb", 0.6404, 0.2641, 0.5638], ["N", 0.4784, 0.6808, 0.2676], ["O", 0.2877, 0.3154, 0.0617], ["Nb", 0.1429, 0.971, 0.9508], ["Ti", 0.5233, 0.2357, 0.8671], ["Nb", 0.7161, 0.9289, 0.534], ["Ti", 0.255, 0.6747, 0.573], ["O", 0.4666, 0.5481, 0.0508], ["Ti", 0.3522, 0.9209, 0.1686], ["O", 0.8696, 0.8896, 0.1743], ["O", 0.0617, 0.8244, 0.9551], ["O", 0.0946, 0.4415, 0.3347], ["O", 0.4402, 0.9265, 0.3016], ["Ti", 0.1818, 0.4001, 0.211], ["O", 0.9675, 0.8272, 0.705], ["O", 0.1493, 0.1508, 0.9404], ["Nb", 0.3891, 0.218, 0.1654], ["O", 0.1662, 0.6449, 0.4257], ["O", 0.6456, 0.6123, 0.4599], ["N", 0.6531, 0.5182, 0.2357], ["N", 0.583, 0.0508, 0.5046], ["O", 0.2909, 0.291, 0.3039], ["O", 0.797, 0.2351, 0.5544], ["O", 0.4314, 0.4672, 0.4429], ["Ti", 0.9484, 0.2021, 0.5101], ["O", 0.0944, 0.2516, 0.1706], ["O", 0.2964, 0.0719, 0.6022], ["N", 0.4829, 0.3585, 0.22], ["O", 0.3087, 0.0709, 0.1652], ["Ti", 0.6429, 0.3605, 0.2413], ["O", 0.1395, 0.9624, 0.7739], ["O", 0.6688, 0.7913, 0.7713], ["N", 0.6697, 0.5797, 0.9109], ["Ti", 0.5278, 0.5429, 0.5425], ["Ti", 0.7058, 0.7615, 0.9287], ["O", 0.8, 0.9974, 0.3983], ["N", 0.6596, 0.0611, 0.1981], ["O", 0.1483, 0.3867, 0.8479], ["O", 0.7079, 0.3665, 0.076], ["Nb", 0.2569, 0.9272, 0.6585], ["O", 0.9331, 0.0111, 0.8792], ["O", 0.438, 0.2296, 0.5367], ["Nb", 0.6969, 0.485, 0.7669], ["O", 0.1069, 0.4766, 0.081], ["O", 0.8771, 0.5241, 0.0388], ["Ti", 0.7273, 0.5421, 0.0685], ["N", 0.4782, 0.7419, 0.881], ["O", 0.4953, 0.9139, 0.0729], ["O", 0.3359, 0.5312, 0.8389], ["O", 0.8187, 0.7937, 0.5222], ["N", 0.6173, 0.4145, 0.6188], ["O", 0.7817, 0.5766, 0.6622], ["Ti", 0.8458, 0.8424, 0.325], ["N", 0.5728, 0.179, 0.7117], ["O", 0.4916, 0.1893, 0.0407], ["O", 0.598, 0.3098, 0.4052], ["O", 0.4125, 0.6699, 0.5774], ["O", 0.6647, 0.8485, 0.3408], ["Ti", 0.2437, 0.2769, 0.9117], ["Ti", 0.009, 0.4696, 0.9664], ["Ti", 0.0617, 0.7459, 0.8094], ["Ti", 0.8918, 0.9001, 0.0065], ["N", 0.2877, 0.9144, 0.9867], ["O", 0.5465, 0.3906, 0.8585], ["Nb", 0.6208, 0.033, 0.034], ["Ti", 0.5601, 0.0175, 0.3278], ["O", 0.8642, 0.1578, 0.1004], ["Nb", 0.1515, 0.7992, 0.3707], ["O", 0.367, 0.233, 0.83], ["Nb", 0.5208, 0.7613, 0.7066], ["O", 0.0025, 0.8469, 0.3714], ["O", 0.2298, 0.8344, 0.2296], ["O", 0.9589, 0.3057, 0.9676], ["Nb", 0.6314, 0.6913, 0.2744], ["O", 0.5457, 0.5889, 0.7168], ["O", 0.8204, 0.6834, 0.3309], ["Ti", 0.7947, 0.2769, 0.9788], ["O", 0.0449, 0.0096, 0.0807], ["N", 0.0507, 0.5882, 0.8463], ["O", 0.8592, 0.7593, 0.9358], ["O", 0.1921, 0.516, 0.6106], ["O", 0.7689, 0.2614, 0.2877], ["O", 0.4669, 0.1513, 0.3103], ["O", 0.9481, 0.5644, 0.4993], ["Ti", 0.8212, 0.1251, 0.2629], ["O", 0.9963, 0.0859, 0.6125], ["O", 0.7844, 0.9885, 0.6663], ["O", 0.6871, 0.7029, 0.1038], ["Ti", 0.0751, 0.4773, 0.4879], ["Ti", 0.4264, 0.3128, 0.3921], ["Nb", 0.4705, 0.0844, 0.626], ["N", 0.413, 0.909, 0.7134], ["N", 0.2042, 0.7204, 0.7232], ["O", 0.2909, 0.5123, 0.2202], ["O", 0.5135, 0.0335, 0.8839], ["O", 0.6848, 0.1721, 0.9388], ["N", 0.2306, 0.8449, 0.5104], ["O", 0.7867, 0.3636, 0.8316], ["Ti", 0.4803, 0.567, 0.8954]]}, "run_times": ["r²SCAN and HSE06 on the channel's crystal in our DFT code (4 atoms): 11 s on 16 vCPUs (Intel Xeon).", "melt, quench and vibrations of the glass with PET-MAD, 6 runs (109 atoms): 2,332 to 2,613 s each on 4 vCPUs (AMD EPYC).", "r²SCAN relaxation of the glass in our DFT code, 6 runs (109 atoms): 186 to 731 s each on 16 vCPUs (AMD EPYC, Intel Xeon).", "levels of the glass in our DFT code, once with HSE06 and twice with dielectric-dependent PBE0, 6 runs (109 atoms): 435 to 658 s each on 16 vCPUs (Intel Xeon).", "melt and quench of the insulator on the channel with PET-MAD, 10 runs (286 atoms): 554 to 1,786 s each on 16 vCPUs (AMD EPYC, Intel Xeon).", "r²SCAN relaxation of the stack in our DFT code, 10 runs (376 atoms): 370 to 1,316 s each on 16 vCPUs (AMD EPYC, Intel Xeon)."]}